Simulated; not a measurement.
{"formula": "Ca2NpTcN5", "space_group": "Cmc2_1", "property": "refractive index and optical absorption", "method": {"name": "r²SCAN by independent particles, moved to HSE06's gap, without excitons, local fields, phonons or spin–orbit coupling", "program": "dft", "known_error": "We have no test on magnets, and in our tests on 54 other crystals with direct gaps over 1.2 eV, it missed the refractive index measured below the gap by 3% on average."}, "notes": ["Spin–orbit coupling, which is left out, splits a partly filled f shell, and may change the gap and this spectrum markedly.", "The onsets share the error of HSE06's gap. We have no test on such magnets, and in our tests on four magnetic dioxides of actinides HSE06 missed the measured gap by 0.3 eV on average.", "The remaining notes are on the crystal's structure and ground state.", "A partly filled 5f shell has several states in r²SCAN, and a calculation can end in one that is up to 0.1 eV per atom above the lowest, with another gap and another ranking of the magnetic orders.", "The ground state's moments on neptunium are the spins alone, without the orbital moments that spin–orbit coupling brings. The real moments on neptunium, and their order, may be quite different, or they may vanish.", "r²SCAN puts the filled 5f levels of neptunium too high and the empty ones too low, so the real gap may be much wider than r²SCAN's.", "The ground state's band edges weren't searched for again with spin–orbit coupling, so its gap with that may be too wide. The ground state's two gaps alone don't show whether spin–orbit coupling has inverted the bands.", "r²SCAN can choose the wrong magnetic order, or give one to a crystal that really has none."], "caution": "Some of these results are doubtful; see the notes after them.", "values": {"refractive_index_at_long_wavelengths": 3.54, "electronic_permittivity": 12.5, "refractive_index_at_589_nm": 2.88, "refractive_index_at_589_nm_by_polarisation": {"along a": 2.93, "along b": 2.94, "along c": 2.86}, "birefringence_at_long_wavelengths": 0.945, "birefringence_at_589_nm": 0.164, "abbe_number": null, "onset_of_direct_absorption_at_1_per_μm_eV": 1.09, "onset_above_band_gap_eV": 0.05, "onset_of_direct_absorption_at_10_per_μm_eV": 1.12, "direct_absorption_at_589_nm_per_μm": 20, "efficiency_of_an_ideal_solar_cell_0.5_μm_thick_by_direct_absorption_percent": 30.4}, "structure": {"cell": {"a": 3.448, "b": 13.418, "c": 10.621}, "sites": [["Ca", "4a", 0, 0.1026, 0], ["Ca", "4a", 0, 0.1479, 0.3511], ["Np", "4a", 0, 0.2083, 0.6433], ["Tc", "4a", 0, 0.4779, 0.2249], ["N", "4a", 0, 0.0401, 0.6381], ["N", "4a", 0, 0.284, 0.0164], ["N", "4a", 0, 0.316, 0.2613], ["N", "4a", 0, 0.3665, 0.6696], ["N", "4a", 0, 0.4953, 0.8823]], "relaxed_in": "r²SCAN", "starting_structure": "a calculated one from the Alexandria database"}, "ground_state": {"method": "r²SCAN", "program": "dft", "energy_above_hull_meV_per_atom": 22, "magnetic_order": "antiferromagnetic"}, "notes_on_the_results": {"notes": ["Every transition is moved up by 0.75 eV, which makes the least direct gap 1.09 eV, as in HSE06. The band gap in HSE06 is 1.04 eV, and without phonons nothing is absorbed between the two.", "The transition across r²SCAN's least direct gap is weak: its Kane energy 2|p|²/m is 0.15 eV, as a mean over polarisations (0.45 along a, 0.00 along b and 0.01 along c). No transition at that point up to 3.0 eV higher has a mean Kane energy of 1 eV. But absorption is strong just above that gap, so the transition across the least direct gap doesn't describe the edge.", "The polarisations' onsets lie close together: their spread, from where one reaches 1 per μm to where all do, is 0.06 eV.", "Up to 8 eV, the mean ε₂, smoothed by 0.1 eV, has peaks of 15 at 1.3 eV, 8.9 at 3.3 eV and 8.1 at 7.2 eV.", "Light of 589 nm lies above the direct gap, so the index there is the real part of a complex one, which we haven't tested and which can change fast with the wavelength. The mean index rises by 0.0818 from 656 to 486 nm, for an Abbe number of 23.0, which doesn't count, since the crystal absorbs at or near those wavelengths.", "Sunlight (AM1.5G) offers 46.4 mA/cm² above the band gap of 1.04 eV, of which a film 500 nm thick on a mirror, with no reflection at its front, absorbs 44.5 by direct transitions. With only the radiative loss of a perfect absorber with that gap, a film's efficiency would be 30.4%. That is as uncertain as the absorption near the edge.", "The shift exceeds the gap that it corrects, so the strength of the absorption near the edge is uncertain. Where that absorption is strong, the index is uncertain too, even at long wavelengths. In a magnet one shift for all transitions is crude, and those within an ion's own shell, which colour many such crystals, are missing. With Np, spin–orbit coupling could lower the edge by anything from almost nothing to about 1.2 eV, and no value from this spectrum is corrected for that. If p, d or f levels of Np form a band edge, spin–orbit coupling mixes them, which can brighten a weak or forbidden transition, though not one that parity forbids. r²SCAN misplaces the f levels of Np, so the transitions from or to them are unreliable.", "The order of its spins splits polarisations that the given structure makes alike, so the spread of the onsets is unsure, and the birefringence may owe something to that order."]}, "run_times": {"this_property": ["HSE06 single point with band energies, 2 runs (36 atoms, 20 k-points, bands at 8 k-points, spin-polarised): 20 to 21 min each on 32 vCPUs (Intel Xeon).", "PBEsol+U single point, 2 runs (36 atoms, 8 k-points, spin-polarised): 66 s to 2.9 min each on 4 vCPUs (Intel Xeon).", "PBEsol+U search for the lowest filling of the orbitals (36 atoms, 8 k-points, spin-polarised, light settings): 2.1 min on 4 vCPUs (Intel Xeon).", "r²SCAN single point with independent-particle optics, 2 runs (36 atoms, 90 k-points, spin-polarised): 4.5 min (1 k-point for the optics, 150 empty bands) and 2.0 h (214 empty bands, k·p interpolation between the k-points) on 16 vCPUs (Intel Xeon).", "Together these used 56 vCPU-hours."]}}